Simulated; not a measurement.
{"fragment": "CH2C(CH)CH2", "formula": "C4H5", "face": "tetragonal WSi₂(112)", "about": "Part of a network of reactions for the thermal atomic layer deposition of WSi2 on itself. The slab was cut from the crystal at rev-vdW-DF2's lattice (a = 3.226, c = 7.858 Å), and is 8.4 Å thick, with its lowest 57% of atoms held and Si outermost. In rev-vdW-DF2 it had the lowest surface energy of 19 endings of 9 low-index faces that aren't polar, each in its smallest cell, at chemical potentials midway between those of the film's equilibria with its two neighbouring solids. In rev-vdW-DF2's tests of this slab with Cl, CO and an adatom, a finer k-mesh than the energies' moved an energy of adsorption by up to 0.005 eV (0.3%), a wider cell (where the site was the same) by 0.04 eV (2.4%), and more held layers by 0.09 eV (5.5%), where the percentages are of those energies' mean size. Its outer atoms shift off their symmetric places, in patterns that lie within 0.02 eV a cell of one another. The film is taken to be this form of the crystal, though it may grow in another, or be amorphous.", "method": "Plane-wave PAW DFT. rev-vdW-DF2 made the structures and vibrations, from starts that learned potentials proposed, and r²SCAN+rVV10, optB88-vdW and RPBE are single points on those structures. optB88-vdW is close kin to rev-vdW-DF2, so their agreement shows little, and RPBE has no dispersion, so it binds large fragments too weakly. A star marks what is adsorbed. Each fragment is alone in its cell on a clean face, where a film that grows is crowded and rough. Energies are electronic, with no zero-point energy unless they say so. The slab is W24Si60, with its lowest 48 atoms held, in a cell of 1.24 nm² by 25 Å, with a dipole correction. Its k-mesh is 2×2 shifted for structures and 3×3 for energies, which are extrapolated from a Gaussian smearing of 0.2 eV. Each energy had a search for lower electronic states. rev-vdW-DF2's also tested for a magnet, and the other methods have spin only where it found one. Free molecules and solids were relaxed in rev-vdW-DF2 too, in cells and meshes of their own, and each method has one cutoff for them and the slab. Atoms count as bonded within 1.22 times the sum of their covalent radii plus 0.1 Å, and hollows of different stacking aren't told apart. Wavenumbers are with the slab held still, so by the reduced mass the stretch of a bond to one of its atoms is too low, by up to about half where that atom is much the lighter.", "search": "The learned potential PET-MAD relaxed 112 starts, which were made by docking it at random sites. It then tried 64 changes to the lowest. Another learned potential relaxed 144 more starts. DFT relaxed 5 of the proposed structures.", "known_errors": ["Against 9 binding energies of H, O and small molecules on Ru, Rh and Ir, derived from measurements, the mean absolute error was 0.33 eV (29% of the mean size) in rev-vdW-DF2, 0.49 (43%) in r²SCAN+rVV10, 0.33 (29%) in optB88-vdW and 0.29 (25%) in RPBE. In rev-vdW-DF2, all of them were too strong. RPBE's error is mostly that of NH₃ and two alkanes, which it binds too weakly or not at all. In rev-vdW-DF2, 7 differences between them of over 0.2 eV (0.61 on average) were 25% off, and 100% had the right sign. So rev-vdW-DF2 missed our pass mark (0.2 eV and 25%, with differences under 50% off and 85% right in sign). Trends between faces are barely tested. No measured case had a halogen, a precursor or a large ligand, or was on Mo or a compound.", "A random 75 early fragments were searched again, about three times as hard and from another seed. In rev-vdW-DF2 that found a state over 0.1 eV lower (3% of a mean formation energy) in 6 of them, by at most 0.8 eV. The larger ones among them had had about 50 to 65 starts on PET-MAD, where later ones have 112."], "first_starts_that_became_something_else_on_PET-MAD": {"cyclo[C(CH2)CH2CH]*": 7, "cyclo[C(CH)CH2CH2]*": 2}, "formation_energy_eV": {"reaction": "4 CH4(g) → CH2C(CH)CH2* + 5.5 H2(g)", "rev-vdW-DF2": 3.3, "r²SCAN+rVV10": 3.64, "optB88-vdW": 3.3, "RPBE": 4.66, "range": "1.36 eV, 37% of their mean size (0.34 eV without RPBE)", "signs": "agree"}, "in_rev-vdW-DF2": {"bonded": "C to 1 Si and 1 W; C to 1 Si (×2)", "bonds_to_the_slab_Å": {"C1–Si(s)": [1.85], "C1–W(s)": [2.47], "C4–Si(s)": [2.04], "C7–Si(s)": [2.02]}, "own_bonds_Å": {"C1–H2": 1.1, "C1–C3": 1.44, "C3–C4": 1.44, "C4–H5": 1.1, "C4–H6": 1.09, "C3–C7": 1.48, "C7–H8": 1.1, "C7–H9": 1.1}, "bader_charge_e": -1.75, "bader_charges_e": {"C1": -0.92, "H2": 0.04, "C3": -0.01, "C4": -0.47, "H5": 0.02, "H6": 0.03, "C7": -0.52, "H8": 0.03, "H9": 0.03}, "work_function_eV": {"clean": 4.63, "with_it": 4.28}, "d_band_centre_of_the_bonded_atoms_when_clean_eV": -0.31, "largest_move_of_a_slab_atom_Å": 0.28, "wavenumbers_cm-1": "158 197 275 294 346 386 465 612 643 730 756 779 863 915 974 1010 1025 1125 1275 1329 1401 1429 2974 2994 3024 3041 3068", "poses_and_their_eV_above_it_on_the_structures_mesh": [["C to 1 Si and 1 W; C to 1 Si (×2)", 0.0], ["C to 1 Si and 1 W; C to 1 Si", 0.04], ["C to 2 Si; C to 1 Si", 0.07], ["C to 2 Si; C to 1 Si (×2)", 0.14], ["C to 1 Si and 1 W; C to 1 W; C to 1 Si (×2)", 0.19]], "structure_Å": "C1 0.00 0.00 1.11; H2 -0.76 0.73 1.40; C3 1.30 0.19 1.68; C4 2.32 -0.83 1.64; H5 3.17 -0.67 2.32; H6 1.98 -1.87 1.64; C7 1.81 1.55 1.97; H8 2.62 1.57 2.71; H9 1.03 2.30 2.20; W(s) 0.63 0.57 -1.21; Si(s) -0.62 -1.37 0.02; Si(s) 2.98 -0.41 -0.24; Si(s) 2.49 1.98 0.12"}, "run_times": ["a search for a fragment's poses with the learned potential PET-MAD (93 atoms): 631 s on 16 vCPUs (Intel Xeon).", "relaxations with a learned potential, and not DFT (93 atoms): 10 s on one shared H100.", "rev-vdW-DF2 relaxation of a slab, 6 runs (84 to 93 atoms): 26 to 339 s each on 16 vCPUs (AMD EPYC, Intel Xeon).", "rev-vdW-DF2 single point on a slab, with a search for lower electronic states, 4 runs (84 to 93 atoms): 16 to 339 s each on 16 vCPUs (AMD EPYC, Intel Xeon).", "r²SCAN+rVV10 single point on a slab, with a search for lower electronic states, 2 runs (84 to 93 atoms): 82 to 119 s each on 16 vCPUs (AMD EPYC).", "optB88-vdW single point on a slab, with a search for lower electronic states, 2 runs (84 to 93 atoms): 29 to 38 s each on 16 vCPUs (AMD EPYC).", "RPBE single point on a slab, with a search for lower electronic states, 2 runs (84 to 93 atoms): 19 to 30 s each on 16 vCPUs (AMD EPYC).", "rev-vdW-DF2 force constants of an adsorbate by finite differences in the DFT code, 2 runs (93 atoms): 475 to 649 s each on 16 vCPUs (Intel Xeon)."]}